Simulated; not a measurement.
{"material": "Pmmn Cu₃Al(100) on Pbcn W₂C(010)", "family": "joints between two conductors", "design": {"substrate": "W2C", "film": "Cu3Al", "fit": 1}, "method": "One abrupt interface between two stoichiometric slabs in vacuum, at 0 K, with the film strained to the substrate. Indices are on the axes of each space group's standard setting. Each crystal was relaxed beforehand in r²SCAN+rVV10 in VASP. The learned potential PET-MAD ranked its faces and endings, and with D3 chose the arrangement, and but for magnetic metals and some other magnets set the film's thinning and inner displacements and each slab's far face, which DFT holds as they are. r²SCAN+rVV10 in our DFT code (PAW, 480 eV, dipole correction) relaxed up to 6 Å on each side of the interface, and the same atoms of each slab alone, for up to three pairs of endings. The values are those of the pair with the highest work of separation less the cost of its two cuts, which is the potential's less what the bare slabs gain in DFT.", "check_against_measurements": {"summary": "The works were compared with published values for 30 pairs. The 6 pairs of solid elements, whose values rest on estimated surface energies, were 0.27 J/m² off (root mean square), but the 24 of a metal on a carbide, nitride or boride, mostly measured as liquid drops and then raised by 28% (the median by which the solid metals' calculated surface energies exceed their liquids' measured surface tensions), were 1.3 J/m² too high on average, and their differences hardly beat predicting none (1.15 against 1.26 J/m²). The work functions of 41 faces, nearly all of elements, were 0.31 eV off, and 0.11 eV too low on average. Works between other compounds, and the distance, are unchecked. About a fifth of the library was added after this comparison: most of its magnets, ordered alloys and semimetals, every crystal of over 24 atoms, and those with Pr, Nd or a noble gas.", "properties": {"work of separation": {"bar": "missed, with an error in a change of 1.18 J/m², against a bar of 0.45 and 1.44 for predicting no change", "least_change_taken_as_resolved": "1.45 J/m²"}, "contact potential": {"bar": "missed, with an error in a change of 0.41 eV, against a bar of 0.30 and 0.82 for predicting no change", "least_change_taken_as_resolved": "0.45 eV"}}}, "warnings": ["Nothing tests how far the two crystals would react in time, or whether this interface could be grown. Other faces, endings or oxygen contents can give very different values."], "substrate": {"formula": "W2C", "space_group": "Pbcn", "lattice_lengths_A": [4.705, 6.063, 5.194], "face": "(010)", "cells_in_the_ending": 1, "outer_planes_before_relaxing": "W₂C, W₂C at 1.6 Å", "on_the_relaxed_bare_face": "each element's outermost atom lies at a depth of 0.0 Å for C and 0.3 Å for W", "bare_work_function_eV": 4.73}, "film": {"formula": "Cu3Al", "space_group": "Pmmn", "lattice_lengths_A": [4.175, 5.096, 4.498], "face": "(100)", "cells_in_the_ending": 1, "outer_planes_before_relaxing": "Cu₃Al, Cu₃Al at 2.1 Å", "on_the_relaxed_bare_face": "each element's outermost atom lies at a depth of 0.0 Å for Al and 0.1 Å for Cu", "note": "The lattice lengths are the unstrained crystal's, and the bare levels the strained film's.", "bare_work_function_eV": 4.9}, "fit": "1 cell of Cu₃Al(100) on 1 of W₂C(010), with [001] along [100], in 24.4 Å² and 48 atoms; the film is strained by +4.6% and +1.9% in the plane and −1.7% along its normal", "values": {"work_of_separation_J_per_m2": 4.12, "shortest_distance_across_A": 2.0, "contact_potential_eV": 0.17}, "standard_errors": {}, "definitions": {"work_of_separation_J_per_m2": "The energy to part the interface into two relaxed slabs, with the film still strained.", "shortest_distance_across_A": "The shortest distance between an atom of the substrate and one of the film.", "contact_potential_eV": "The film's work function less the substrate's, on the bare faces that join."}, "search": ["the learned potential PET-MAD, with D3's dispersion, relaxed 32 placings of 2 pairs of endings, and has a work of separation of 4.18 J/m² for this one", "W₂C ends, before relaxing and in one cell of its face, in W₂C, W₂C at 1.6 Å", "Cu₃Al ends, before relaxing and in one cell of its face, in Cu₃Al, Cu₃Al at 2.1 Å"], "other_endings": ["in the same DFT with W₂C ending in W₂C, W₂C at 1.5 Å, which ranks 0.36 J/m² behind: contact potential +0.48 eV and work of separation 3.77 J/m², with a bare work function of 4.43 eV for W₂C and Cu–C nearest across (its joined cell's furthest atom, of Al, moved 0.27 Å)"], "bonding": "shortest distance across 2.00 Å (Cu–C, the film's atom first); contacts within 1.17 times their covalent radii and 0.7 Å of both atoms' shortest: Cu–C 4.1 per nm² at 2.00 Å, Al–C 4.1 per nm² at 2.17 Å, Cu–W 16.4 per nm² at 2.53–2.82 Å, Al–W 4.1 per nm² at 2.78 Å", "structure": {"cell_A": [[4.705, 0.0, 0.0], [0.0, 5.194, 0.0], [0.0, 0.0, 36.0]], "symbols": "C W W W W C C W W W W C C W W W W C C W W W W C Cu Cu Cu Al Cu Cu Cu Al Cu Cu Cu Al Cu Cu Cu Al Cu Cu Cu Al Cu Cu Cu Al", "substrate_atoms": 24, "positions_from_the_learned_potential_A": [[2.35, 3.9, 6.54], [1.37, 2.19, 6.83], [3.34, 0.4, 6.82], [1.19, 4.77, 8.17], [3.51, 3.01, 8.17], [4.7, 1.29, 8.16], [4.7, 3.89, 9.68], [3.5, 0.43, 9.69], [1.2, 2.17, 9.69], [3.57, 3.02, 11.2], [1.14, 4.77, 11.2], [2.35, 1.3, 11.23], [2.35, 3.9, 12.69], [1.14, 2.18, 12.71], [3.56, 0.42, 12.71], [1.21, 4.76, 14.24], [3.5, 3.02, 14.23], [4.7, 1.29, 14.23], [4.7, 3.91, 15.76], [3.49, 0.44, 15.7], [1.18, 2.15, 15.73], [3.42, 3.02, 17.16], [1.32, 4.72, 17.18], [2.36, 1.27, 17.32], [3.46, 2.29, 29.39], [1.1, 3.6, 29.38], [1.1, 0.98, 29.38], [3.47, 4.89, 29.46], [0.26, 4.89, 27.35], [2.62, 3.6, 27.37], [2.62, 0.98, 27.37], [0.27, 2.29, 27.38], [3.44, 2.29, 25.34], [1.1, 3.58, 25.33], [1.1, 1.0, 25.33], [3.44, 4.89, 25.33], [0.31, 4.87, 23.31], [2.65, 3.6, 23.32], [2.56, 1.02, 23.28], [0.24, 2.22, 23.28], [3.48, 2.38, 21.23], [1.09, 3.52, 21.39], [1.14, 0.95, 21.0], [3.47, 4.98, 21.35], [0.05, 4.39, 19.34], [2.44, 3.84, 19.44], [3.21, 1.12, 19.16], [0.87, 2.09, 18.61]], "relaxed_positions_A": [[2.35, 3.9, 6.54], [1.37, 2.19, 6.83], [3.34, 0.4, 6.82], [1.19, 4.77, 8.17], [3.51, 3.01, 8.17], [4.7, 1.29, 8.16], [4.7, 3.89, 9.68], [3.5, 0.43, 9.69], [1.2, 2.17, 9.69], [3.57, 3.02, 11.2], [1.14, 4.77, 11.2], [2.35, 1.3, 11.23], [2.35, 3.9, 12.7], [1.15, 2.18, 12.71], [3.56, 0.42, 12.72], [1.21, 4.78, 14.26], [3.5, 3.04, 14.26], [4.7, 1.31, 14.23], [4.7, 3.94, 15.79], [3.5, 0.46, 15.72], [1.17, 2.19, 15.73], [3.43, 3.04, 17.2], [1.33, 4.75, 17.2], [2.35, 1.31, 17.33], [3.46, 2.2, 29.4], [1.11, 3.51, 29.39], [1.11, 0.9, 29.39], [3.47, 4.8, 29.47], [0.26, 4.8, 27.36], [2.62, 3.51, 27.37], [2.62, 0.9, 27.37], [0.27, 2.2, 27.38], [3.44, 2.2, 25.34], [1.11, 3.5, 25.34], [1.11, 0.91, 25.34], [3.45, 4.8, 25.34], [0.35, 4.78, 23.32], [2.67, 3.51, 23.31], [2.57, 0.94, 23.29], [0.23, 2.11, 23.28], [3.47, 2.32, 21.19], [1.08, 3.4, 21.38], [1.17, 0.84, 21.0], [3.5, 4.93, 21.38], [0.02, 4.35, 19.33], [2.4, 3.86, 19.45], [3.18, 1.06, 19.13], [0.84, 2.06, 18.69]], "largest_force_eV_per_A": 0.032}, "run_times": ["structure search with the learned potential PET-MAD and D3 (48 atoms): 170 s on 16 vCPUs (AMD EPYC).", "r²SCAN+rVV10 relaxation of a slab in our DFT code, 5 runs (24 to 48 atoms): 26 to 143 s each on 16 vCPUs (AMD EPYC, Intel Xeon).", "r²SCAN+rVV10 single point of a slab in our DFT code, 5 runs (24 to 48 atoms): 14 to 68 s each on 16 vCPUs (AMD EPYC, Intel Xeon)."]}